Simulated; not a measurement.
{"formula": "Pd2Ga", "space_group": "Pnma", "property": "a structure, formation energy and energy above competing phases from up to four learned potentials", "method": {"name": "a look by learned potentials, starting from the crystal as relaxed in r²SCAN", "program": "UPET 0.3.1; MACE 0.3.16; ASE 3.30", "run_in": "the learned potential PET-MAD", "as_run": ["Learned potentials relaxed the crystal again, with its symmetry kept, so the structure and all values here come from their relaxations and not from DFT's. They give no moments and no gap. This is PET-MAD's structure."], "in_general": "Up to four learned potentials, and not DFT, relax the crystal, its elements and its likeliest competing phases: PET-MAD 1.6 and PET-OMATPES, which learned r²SCAN, and PET-OMat and MACE-MPA-0, which learned PBE. The first that suits it gives the values. None has dispersion or tells magnetic orders apart. For nine in ten dense, nonmagnetic crystals, volume was within 1% of r²SCAN's, and energy above competing phases within 25 meV per atom. ASE relaxes each structure, and our own scripts compare their energies. A gas is taken as a solid, with a fixed correction to r²SCAN's gas in the potentials that learned that functional."}, "notes": ["potential | learned from | space group | volume (Å³ per atom) | formation energy (eV per atom) | height above the lowest mixture (meV per atom)", "Fixed settings of the potentials' relaxations of a crystal and its competing phases, unless a run says otherwise: BFGS moves the atoms and the cell together, in steps of up to 0.15 Å, until the forces are under 0.003 eV/Å or ten energies in a row lie within 0.04 meV per atom. It stops after 300 steps, or fewer in a cell of over 20 atoms, and has then settled only if its energy moved by under 2 meV per atom in the last fifth of those steps."], "structure": {"cell": {"a": 5.54, "b": 4.055, "c": 7.798}, "sites": [["Pd", "4c", 0.0411, 0.25, 0.2066], ["Pd", "4c", 0.1633, 0.25, 0.5662], ["Ga", "4c", 0.2063, 0.25, 0.8916]], "relaxed_in": "r²SCAN", "starting_structure": "a measured one from the Crystallography Open Database"}, "values": {"volume_in_a_learned_potential_at_its_own_relaxed_structure_in_Å³_per_atom": 14.57, "formation_energy_in_a_learned_potential_at_its_own_relaxed_structures_in_eV_per_atom": -0.656, "energy_above_competing_phases_in_a_learned_potential_at_its_own_relaxed_structures_in_meV_per_atom": -37}, "notes_on_the_results": {"notes": ["Learned potentials relaxed the crystal again, with its symmetry kept, so the structure and all values here come from their relaxations and not from DFT's. They give no moments and no gap. This is PET-MAD's structure.", "Relaxed Pd₂Ga: space group Pnma, 12 atoms in the primitive cell, 14.57 Å³ per atom, 10.73 g/cm³", "{\"group\": \"Pnma\", \"cell\": {\"a\": 5.518, \"b\": 4.062, \"c\": 7.799}, \"sites\": [[\"Pd\", \"4c\", 0.0423, 0.25, 0.2087], [\"Pd\", \"4c\", 0.1647, 0.25, 0.5667], [\"Ga\", \"4c\", 0.2016, 0.25, 0.8926]]}", "Neighbours: Pd1 has 5 Ga (2 at 2.56, 1 at 2.62 and 2 at 2.86 Å) and 8 Pd at 2.82 to 2.99 Å. Pd2 has 5 Ga (3 at 2.55, 1 at 2.57 and 1 at 2.98 Å) and 8 Pd at 2.82 to 2.99 Å. Ga has 10 Pd at 2.55 to 2.98 Å. The shortest Ga–Ga distance is 3.45 Å.", "PET-MAD | r²SCAN | Pnma | 14.57 | −0.656 | −37", "PET-OMATPES | r²SCAN | Pnma | 14.66 | −0.657 | −40", "PET-OMat | PBE | Pnma | 15.04 | −0.636 | −36", "MACE-MPA-0 | PBE | Pnma | 15.03 | −0.644 | −33", "Each potential's energies are on its own scale. It relaxed the elements too, and the listed phases that were likeliest to compete: 5 compounds of other formulas. In PET-MAD the energy above these competing phases is −37 meV per atom, which is the height above the mixture.", "In each potential, the lowest mixture is 56% Pd₇Ga₃ (from the Materials Project, space group C2/m) and 44% Pd₅Ga₃ (from the Materials Project, space group Pbam), by atoms.", "Relaxing the crystal took 13 steps in PET-MAD, 17 steps in PET-OMATPES (from PET-MAD's result), 11 steps in PET-OMat and 15 steps in MACE-MPA-0."]}, "run_times": {"this_calculation": ["The learned potentials MACE-MPA-0, PET-MAD, PET-OMat and PET-OMATPES, relaxation in each, 10 runs: from 19 s (4 atoms) to 36 s (16 atoms) on 4 vCPUs, summing to 4.3 min."]}}